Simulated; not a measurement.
{"material": "amorphous Al₅₀Hf₅₀ oxynitride with 14% N", "family": "amorphous high-κ oxides", "design": {"base": "Hf", "second": "Al", "second_percent": 50, "third": null, "third_percent": 0, "fourth": null, "fourth_percent": 0, "nitrogen": 14}, "nominal_atomic_percent": {"Al": 18.97, "Hf": 18.97, "N": 8.69, "O": 53.37}, "method": "One cell of this glass, which learned potentials quenched from the melt and DFT then relaxed. One cell's values scatter about the glass's. Springs kept the hot anions from pairing. So fast a quench leaves more disorder than a real glass has, and the composition may really crystallise or unmix. VASP then calculated the cells in r²SCAN+rVV10 at one k-point, without spin. A cell counts as relaxed if no force is over 0.15 eV/Å. A learned potential proposes how the ions follow a strain or a field, and directions in which it slides are pinned. That can leave one cell's modulus a fifth too high. The moduli are Voigt's averages, an upper bound. Neighbours are counted within 1.32 times the cation's usual distance to its three nearest anions, and their means are over the cations. The mean bond length averages each kind of bond's median. The formation energy is from the elements' crystals and molecules, whose runs had their own cutoff and k-meshes, with no correction. The electrons' responses are plain r²SCAN's. The spectrum is of independent electrons on a finer mesh, with the empty bands raised by HSE06's shift. Tauc's line is fitted where α is 30,000 to 200,000 per cm, and no gap is given where it ends well below the cells' lowest transitions. The index is at 633 nm, from ε∞ in a finite field, with that spectrum's dispersion.", "check_against_measurements": {"summary": "Against measurements on dense films and bulk glasses of oxides and oxynitrides, this method's mean error, and its root-mean-square error in a change, were: density 1% low and 5% (45 cases); Young's modulus 18% low and 21% (29 cases); index 1% high and 3% (34 cases); dielectric constant κ 3% low and 37% (76 cases); Tauc gap 13% low and 23% (31 cases, and 1 with no value). Over amorphous materials of all sorts, they were 1% high and 2% for 50 bond lengths, and 1% high and 13% for 53 coordination numbers. No formation energy or thermal conductivity was compared.", "properties": {"density": {"bar": "met", "least_change_taken_as_resolved": "12%"}, "Young's modulus": {"bar": "missed, with an error in a change of 21% (23% among films), against a bar of 11% and 64% for predicting no change", "least_change_taken_as_resolved": "26%"}, "refractive index": {"bar": "missed, with an error in a change of 4.1% among films, against a bar of 3.5% and 19% for predicting no change", "least_change_taken_as_resolved": "7%"}, "dielectric constant κ": {"bar": "missed, with an error in a change of 37% (45% among films), against a bar of 15% and 90% for predicting no change", "least_change_taken_as_resolved": "57%"}, "Tauc gap": {"bar": "missed, with an error in a change of 23%, against a bar of 9% and 39% for predicting no change", "least_change_taken_as_resolved": "26%"}, "mean bond length": {"bar": "missed, with an error in a change of 2.7% among films, against a bar of 2% and 22% for predicting no change", "least_change_taken_as_resolved": "4%"}, "mean coordination number": {"bar": "missed, with an error in a change of 13% (15% among films), against a bar of 10% and 69% for predicting no change", "least_change_taken_as_resolved": "17%"}}}, "atoms_in_the_cell": {"Al": 19, "Hf": 19, "N": 9, "O": 53}, "density_g_per_cm3": 7.093, "youngs_modulus_gpa": 174.853, "mean_coordination": 5.447, "mean_bond_length_angstrom": 2.005, "formation_energy_ev_per_atom": -3.183, "static_dielectric_constant": 15.196, "refractive_index": 2.024, "tauc_gap_ev": 4.831, "bulk_modulus_gpa": 139.66, "shear_modulus_gpa": 67.702, "electronic_dielectric_constant": 3.969, "hse06_gap_between_levels_at_gamma_ev": 4.387, "failures": [], "structure_from_the_learned_potential": {"cubic_cell_side_angstrom": 10.471, "positions_angstrom": {"Al": [[0.455, 7.918, 0.98], [1.412, 4.952, 5.401], [6.051, 7.219, 8.955], [0.558, 0.559, 0.485], [9.123, 6.202, 6.214], [6.75, 5.196, 7.084], [8.67, 9.998, 2.136], [4.128, 0.916, 6.594], [8.828, 5.355, 9.33], [5.148, 6.405, 1.214], [6.365, 1.701, 8.639], [6.931, 4.586, 2.551], [9.295, 0.072, 5.463], [8.211, 9.437, 9.574], [5.192, 3.746, 10.349], [6.976, 1.28, 5.991], [1.931, 2.163, 5.291], [8.994, 2.404, 3.327], [2.526, 5.748, 10.471]], "Hf": [[9.944, 5.346, 1.96], [5.509, 9.352, 1.614], [3.252, 7.465, 6.295], [2.577, 3.234, 2.225], [3.348, 9.894, 4.242], [6.252, 8.968, 6.587], [0.495, 7.38, 8.723], [0.026, 8.07, 4.411], [8.283, 2.162, 0.384], [5.646, 1.704, 3.225], [9.314, 2.888, 6.72], [2.717, 6.929, 3.127], [0.667, 3.398, 9.876], [3.231, 1.377, 9.953], [1.248, 10.301, 7.432], [6.769, 6.975, 4.186], [3.322, 8.803, 9.347], [3.322, 4.097, 7.901], [4.352, 4.541, 4.969]], "N": [[2.338, 0.468, 5.748], [1.976, 8.297, 7.687], [8.58, 1.787, 4.959], [1.943, 7.557, 10.365], [0.592, 7.037, 2.594], [5.372, 1.285, 5.1], [1.679, 1.991, 0.779], [2.837, 5.441, 6.43], [2.125, 8.213, 4.656]], "O": [[7.816, 9.067, 0.811], [6.884, 0.22, 2.375], [9.831, 6.59, 0.049], [1.382, 4.624, 0.995], [10.465, 9.303, 6.039], [3.53, 5.852, 1.549], [6.239, 4.906, 4.143], [9.893, 9.037, 9.038], [4.658, 2.525, 8.824], [9.968, 1.628, 9.93], [4.642, 7.762, 7.955], [10.403, 9.57, 1.299], [5.237, 4.432, 6.857], [6.589, 6.845, 6.384], [3.682, 8.545, 2.47], [5.717, 0.455, 7.477], [4.434, 10.172, 0.027], [7.407, 2.9, 2.437], [0.707, 3.392, 5.804], [4.372, 3.317, 3.33], [8.24, 4.7, 6.252], [9.628, 3.918, 8.474], [6.364, 8.81, 4.571], [10.038, 3.778, 3.109], [4.317, 9.252, 5.881], [0.264, 6.219, 5.54], [4.167, 2.696, 0.882], [7.818, 10.17, 6.329], [3.295, 0.222, 8.102], [9.293, 1.252, 1.968], [8.14, 5.845, 2.648], [9.365, 6.456, 7.926], [7.385, 2.4, 7.336], [4.332, 0.363, 2.653], [5.984, 4.884, 1.101], [2.049, 2.623, 8.626], [7.016, 5.665, 8.851], [7.534, 0.657, 9.622], [9.11, 4.149, 0.372], [5.124, 7.63, 10.423], [3.387, 2.817, 6.161], [8.651, 7.27, 4.911], [4.345, 6.579, 4.515], [6.02, 7.429, 2.323], [6.729, 2.983, 9.947], [10.193, 1.117, 7.025], [1.71, 10.297, 9.756], [9.333, 9.657, 3.776], [2.33, 4.846, 3.863], [7.112, 8.527, 8.538], [4.076, 5.012, 9.641], [1.913, 2.0, 3.567], [1.595, 5.189, 8.978]]}}, "structure_relaxed_by_dft": {"cubic_cell_side_angstrom": 10.453, "positions_angstrom": {"Al": [[0.438, 7.881, 0.957], [1.401, 4.942, 5.373], [6.037, 7.195, 8.893], [0.529, 0.543, 0.52], [9.089, 6.208, 6.187], [6.725, 5.157, 7.049], [8.667, 9.969, 2.146], [4.147, 0.633, 6.635], [8.81, 5.331, 9.317], [5.149, 6.404, 1.16], [6.341, 1.668, 8.653], [6.906, 4.572, 2.517], [9.29, 0.084, 5.491], [8.211, 9.385, 9.554], [5.169, 3.763, 10.284], [6.932, 1.265, 6.037], [1.904, 2.145, 5.332], [9.005, 2.392, 3.309], [2.529, 5.722, 0.01]], "Hf": [[9.958, 5.315, 1.962], [5.523, 9.369, 1.646], [3.229, 7.543, 6.25], [2.573, 3.163, 2.258], [3.188, 10.104, 4.168], [6.265, 8.922, 6.543], [0.542, 7.295, 8.679], [0.025, 8.077, 4.419], [8.272, 2.136, 0.388], [5.744, 1.721, 3.337], [9.265, 2.898, 6.698], [2.746, 6.999, 3.103], [0.671, 3.368, 9.872], [3.226, 1.376, 9.95], [1.186, 10.278, 7.543], [6.746, 6.948, 4.151], [3.349, 8.779, 9.36], [3.282, 4.127, 7.833], [4.304, 4.542, 4.933]], "N": [[2.311, 0.499, 5.915], [1.989, 8.311, 7.701], [8.482, 1.789, 4.927], [1.942, 7.529, 10.348], [0.608, 7.017, 2.588], [5.298, 1.354, 5.197], [1.652, 1.956, 0.832], [2.779, 5.539, 6.42], [2.114, 8.313, 4.614]], "O": [[7.803, 9.031, 0.822], [6.931, 0.245, 2.385], [9.813, 6.535, 0.057], [1.423, 4.582, 0.996], [10.425, 9.256, 6.09], [3.535, 5.889, 1.542], [6.207, 4.889, 4.109], [9.906, 8.986, 9.026], [4.653, 2.514, 8.795], [9.961, 1.598, 9.897], [4.652, 7.797, 7.885], [10.367, 9.523, 1.305], [5.183, 4.457, 6.832], [6.566, 6.807, 6.35], [3.652, 8.641, 2.451], [5.746, 0.384, 7.509], [4.447, 10.183, 0.073], [7.439, 2.906, 2.414], [0.639, 3.38, 5.731], [4.409, 3.283, 3.283], [8.216, 4.693, 6.204], [9.603, 3.888, 8.454], [6.36, 8.797, 4.53], [10.144, 3.69, 3.054], [4.305, 9.357, 5.821], [0.248, 6.217, 5.498], [4.066, 2.795, 0.827], [7.801, 10.149, 6.319], [3.321, 0.149, 8.18], [9.319, 1.235, 1.951], [8.147, 5.799, 2.65], [9.344, 6.414, 7.906], [7.351, 2.402, 7.355], [4.424, 0.43, 2.68], [5.98, 4.885, 1.062], [2.05, 2.607, 8.615], [6.995, 5.631, 8.817], [7.535, 0.627, 9.608], [9.119, 4.112, 0.37], [5.106, 7.631, 10.356], [3.26, 3.028, 6.031], [8.611, 7.279, 4.893], [4.317, 6.612, 4.49], [5.982, 7.415, 2.297], [6.698, 2.947, 9.964], [10.13, 1.11, 6.961], [1.701, 10.281, 9.779], [9.342, 9.676, 3.795], [2.337, 4.8, 3.842], [7.14, 8.469, 8.501], [4.067, 5.043, 9.586], [2.133, 1.704, 3.625], [1.56, 5.179, 8.971]]}}, "run_times": ["melt and quench on the learned potential PET-MAD-S 1.6 (with VASP's single points, to correct its pressure), 6 runs (95 to 100 atoms): 3,205 to 7,078 s each on 4 vCPUs (AMD EPYC, Intel Xeon).", "r²SCAN+rVV10 relaxation in VASP, 6 runs (95 to 100 atoms): 270 to 434 s each on 16 vCPUs (AMD EPYC, Intel Xeon).", "r²SCAN response to a field in VASP, 4 runs (98 to 100 atoms): 743 to 1,526 s each on 16 vCPUs (AMD EPYC, Intel Xeon).", "r²SCAN+rVV10 force constants in VASP, 4 runs (98 to 100 atoms): 282 to 608 s each on 16 vCPUs (AMD EPYC, Intel Xeon).", "r²SCAN+rVV10 elastic constants in VASP, 6 runs (95 to 100 atoms): 812 to 1,245 s each on 16 vCPUs (AMD EPYC, Intel Xeon).", "HSE06 levels in VASP, 4 runs (98 to 100 atoms): 133 to 261 s each on 16 vCPUs (AMD EPYC, Intel Xeon).", "r²SCAN optical spectrum in VASP, 4 runs (98 to 100 atoms): 331 to 812 s each on 16 vCPUs (AMD EPYC, Intel Xeon)."]}